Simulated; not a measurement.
{"material": "Fm-3m Pb(110) on P4/mbm V₃B₂(110)", "family": "joints between two conductors", "design": {"substrate": "V3B2", "film": "Pb", "fit": 1}, "method": "One abrupt interface between two stoichiometric slabs in vacuum, at 0 K, with the film strained to the substrate. Indices are on the axes of each space group's standard setting. Each crystal was relaxed beforehand in r²SCAN+rVV10 in VASP. The learned potential PET-MAD ranked its faces and endings, and with D3 chose the arrangement, and but for magnetic metals and some other magnets set the film's thinning and inner displacements and each slab's far face, which DFT holds as they are. r²SCAN+rVV10 in our DFT code (PAW, 480 eV, dipole correction) relaxed up to 6 Å on each side of the interface, and the same atoms of each slab alone, for up to three pairs of endings. The values are those of the pair with the highest work of separation less the cost of its two cuts, which is the potential's less what the bare slabs gain in DFT.", "check_against_measurements": {"summary": "The works were compared with published values for 30 pairs. The 6 pairs of solid elements, whose values rest on estimated surface energies, were 0.27 J/m² off (root mean square), but the 24 of a metal on a carbide, nitride or boride, mostly measured as liquid drops and then raised by 28% (the median by which the solid metals' calculated surface energies exceed their liquids' measured surface tensions), were 1.3 J/m² too high on average, and their differences hardly beat predicting none (1.15 against 1.26 J/m²). The work functions of 41 faces, nearly all of elements, were 0.31 eV off, and 0.11 eV too low on average. Works between other compounds, and the distance, are unchecked. About a fifth of the library was added after this comparison: most of its magnets, ordered alloys and semimetals, every crystal of over 24 atoms, and those with Pr, Nd or a noble gas.", "properties": {"work of separation": {"bar": "missed, with an error in a change of 1.18 J/m², against a bar of 0.45 and 1.44 for predicting no change", "least_change_taken_as_resolved": "1.45 J/m²"}, "contact potential": {"bar": "missed, with an error in a change of 0.41 eV, against a bar of 0.30 and 0.82 for predicting no change", "least_change_taken_as_resolved": "0.45 eV"}}}, "warnings": ["Nothing tests how far the two crystals would react in time, or whether this interface could be grown. Other faces, endings or oxygen contents can give very different values."], "caution": "Some of these results are doubtful; see the notes after them.", "substrate": {"formula": "V3B2", "space_group": "P4/mbm", "lattice_lengths_A": [5.698, 5.698, 3.003], "face": "(110)", "cells_in_the_ending": 1, "outer_planes_before_relaxing": "V, V₂ at 0.6 Å, V at 1.2 Å, B at 1.7 Å", "on_the_relaxed_bare_face": "each element's outermost atom lies at a depth of 0.0 Å for V and 1.6 Å for B", "bare_work_function_eV": 4.98}, "film": {"formula": "Pb", "space_group": "Fm-3m", "lattice_lengths_A": [4.963, 4.963, 4.963], "face": "(110)", "cells_in_the_ending": 1, "outer_planes_before_relaxing": "Pb, Pb at 1.8 Å", "note": "The lattice lengths are the unstrained crystal's, and the bare levels the strained film's.", "bare_work_function_eV": 3.89}, "fit": "4 cells of Pb(110) on 3 of V₃B₂(110), with [1-11] along [1-11], in 72.6 Å² and 118 atoms; the film is strained by +4.8% and −0.6% in the plane and −2.0% along its normal", "values": {"work_of_separation_J_per_m2": 2.68, "shortest_distance_across_A": 2.71, "contact_potential_eV": -1.1}, "standard_errors": {}, "definitions": {"work_of_separation_J_per_m2": "The energy to part the interface into two relaxed slabs, with the film still strained.", "shortest_distance_across_A": "The shortest distance between an atom of the substrate and one of the film.", "contact_potential_eV": "The film's work function less the substrate's, on the bare faces that join."}, "search": ["the learned potential PET-MAD, with D3's dispersion, relaxed 30 placings of 3 pairs of endings, and has a work of separation of 2.77 J/m² for this one", "V₃B₂ ends, before relaxing and in one cell of its face, in V, V₂ at 0.6 Å, V at 1.2 Å, B at 1.7 Å"], "other_endings": ["in the same DFT with V₃B₂ ending in V, V at 0.6 Å, B at 1.1 Å, V₂B₂ at 2.0 Å (the cut goes through a plane of V₂, and leaves it partly filled, with V), which ranks 0.51 J/m² behind: contact potential −0.05 eV and work of separation 2.33 J/m², with a bare work function of 3.93 eV for V₃B₂ and Pb–B nearest across (its joined cell's furthest atom, of Pb, moved 2.06 Å; less sure, for a rearranged joined cell and a slab that may have changed form)", "in the same DFT with V₃B₂ ending in B, V₂B₂ at 0.9 Å, B at 1.8 Å, V at 2.3 Å, which ranks 0.94 J/m² behind: contact potential −1.43 eV and work of separation 1.74 J/m², with a bare work function of 5.32 eV for V₃B₂ and Pb–B nearest across (its joined cell's furthest atom, of Pb, moved 1.37 Å; less sure, for a rearranged joined cell and a slab that may have changed form)"], "bonding": "shortest distance across 2.71 Å (Pb–V, the film's atom first); contacts within 1.17 times their covalent radii and 0.7 Å of both atoms' shortest: Pb–V 37.2 per nm² at 2.71–3.48 Å", "structure": {"cell_A": [[3.003, 8.058, 0.0], [-9.008, 0.0, 0.0], [0.0, 0.0, 38.4]], "symbols": "B V V B B B V V V V B V V B B B V V V V B V V B B B V V V V B V V B B B V V V V B V V B B B V V V V B V V B B B V V V V B V V B B B V V V V B V V B B B V V V V B V V B B B V V V V Pb Pb Pb Pb Pb Pb Pb Pb Pb Pb Pb Pb Pb Pb Pb Pb Pb Pb Pb Pb Pb Pb Pb Pb Pb Pb Pb Pb", "substrate_atoms": 90, "positions_from_the_learned_potential_A": [[-6.0, 2.02, 7.66], [-4.5, 3.43, 8.33], [-4.5, 0.61, 8.33], [-6.0, 5.16, 8.49], [-6.0, 6.93, 8.49], [-6.01, 2.02, 9.35], [-4.5, 6.04, 9.75], [-6.0, 0.01, 10.39], [-6.01, 4.02, 10.4], [-4.5, 2.01, 10.99], [-6.0, 6.04, 11.5], [-4.5, 7.48, 12.41], [-4.5, 4.61, 12.41], [-6.01, 1.11, 12.41], [-6.01, 2.91, 12.41], [-6.01, 6.04, 13.29], [-4.5, 2.01, 13.84], [-6.01, 4.03, 14.41], [-3.0, 8.06, 14.41], [-4.51, 6.05, 14.97], [-6.01, 2.01, 15.53], [-4.51, 3.45, 16.42], [-4.5, 0.57, 16.42], [-6.03, 5.14, 16.44], [-6.03, 6.95, 16.45], [-6.0, 2.0, 17.32], [-4.5, 6.05, 17.68], [-2.99, 8.0, 18.52], [-5.93, 4.02, 18.51], [-4.5, 1.98, 18.88], [-3.0, 2.02, 7.66], [-1.5, 3.43, 8.33], [-1.5, 0.61, 8.33], [-3.0, 5.16, 8.49], [-3.0, 6.93, 8.49], [-3.0, 2.02, 9.35], [-1.5, 6.04, 9.75], [-3.0, 0.01, 10.39], [-3.0, 4.02, 10.4], [-1.5, 2.01, 10.99], [-3.0, 6.04, 11.5], [-1.5, 7.48, 12.41], [-1.5, 4.61, 12.41], [-3.0, 1.11, 12.41], [-3.0, 2.91, 12.41], [-3.0, 6.04, 13.29], [-1.5, 2.02, 13.84], [-3.0, 4.03, 14.41], [0.01, 8.06, 14.41], [-1.49, 6.04, 14.97], [-3.0, 2.02, 15.53], [-1.5, 3.46, 16.43], [-1.5, 0.58, 16.44], [-3.0, 5.13, 16.41], [-3.0, 6.96, 16.41], [-3.01, 2.03, 17.31], [-1.51, 6.04, 17.68], [-0.05, 8.05, 18.49], [-3.01, 4.09, 18.51], [-1.56, 2.03, 18.91], [0.0, 2.02, 7.66], [-7.51, 3.43, 8.33], [-7.51, 0.61, 8.33], [0.0, 5.16, 8.49], [0.0, 6.93, 8.49], [-0.0, 2.02, 9.35], [1.5, 6.04, 9.75], [0.0, 0.01, 10.39], [-0.0, 4.02, 10.4], [-7.51, 2.01, 10.99], [0.0, 6.04, 11.5], [1.5, 7.48, 12.41], [1.5, 4.61, 12.41], [-0.0, 1.11, 12.41], [-0.0, 2.91, 12.41], [0.0, 6.04, 13.29], [-7.51, 2.01, 13.84], [0.0, 4.03, 14.42], [3.0, 8.06, 14.42], [1.5, 6.04, 14.98], [-0.0, 2.01, 15.54], [-7.51, 3.44, 16.44], [-7.51, 0.57, 16.43], [0.02, 5.13, 16.45], [0.02, 6.94, 16.43], [-0.01, 2.02, 17.35], [1.5, 6.04, 17.81], [-0.03, 0.02, 18.55], [-0.01, 4.03, 18.54], [-7.47, 2.02, 18.9], [-0.88, 2.7, 30.74], [-3.87, 3.7, 29.31], [-0.86, 2.71, 27.49], [-3.87, 3.71, 25.78], [-0.84, 2.74, 24.14], [-3.35, 3.07, 21.29], [0.03, 2.12, 21.25], [-6.88, 4.71, 30.74], [-0.87, 5.72, 29.31], [-6.87, 4.72, 27.49], [-0.87, 5.73, 25.78], [-6.85, 4.68, 24.1], [-2.58, 5.55, 23.14], [1.67, 4.66, 20.87], [-3.88, 0.68, 30.74], [-6.88, 1.69, 29.31], [-3.87, 0.69, 27.49], [-6.87, 1.7, 25.78], [-3.78, 0.73, 23.91], [-5.87, 1.11, 21.29], [-1.34, 5.97, 20.37], [-3.88, 6.73, 30.74], [2.13, 7.73, 29.31], [-3.87, 6.74, 27.49], [2.14, 7.74, 25.78], [-5.06, 7.51, 23.18], [1.01, 7.89, 21.15], [-4.67, 6.19, 20.37]], "relaxed_positions_A": [[-6.0, 2.02, 7.66], [-4.5, 3.43, 8.33], [-4.5, 0.61, 8.33], [-6.0, 5.16, 8.49], [-6.0, 6.93, 8.49], [-6.01, 2.02, 9.35], [-4.5, 6.04, 9.75], [-6.0, 0.01, 10.39], [-6.01, 4.02, 10.4], [-4.5, 2.01, 10.99], [-6.0, 6.04, 11.5], [-4.5, 7.48, 12.41], [-4.5, 4.61, 12.41], [-6.01, 1.11, 12.41], [-6.01, 2.91, 12.41], [-6.01, 6.04, 13.29], [-4.5, 2.01, 13.83], [-6.01, 4.03, 14.43], [-3.01, 8.06, 14.42], [-4.51, 6.04, 14.98], [-6.01, 2.01, 15.54], [-4.5, 3.44, 16.43], [-4.5, 0.58, 16.42], [-6.02, 5.14, 16.44], [-6.02, 6.95, 16.45], [-6.0, 2.01, 17.32], [-4.5, 6.05, 17.7], [-3.0, 8.01, 18.52], [-5.93, 4.04, 18.53], [-4.5, 1.98, 18.89], [-3.0, 2.02, 7.66], [-1.5, 3.43, 8.33], [-1.5, 0.61, 8.33], [-3.0, 5.16, 8.49], [-3.0, 6.93, 8.49], [-3.0, 2.02, 9.35], [-1.5, 6.04, 9.75], [-3.0, 0.01, 10.39], [-3.0, 4.02, 10.4], [-1.5, 2.01, 10.99], [-3.0, 6.04, 11.5], [-1.5, 7.48, 12.41], [-1.5, 4.61, 12.41], [-3.0, 1.11, 12.41], [-3.0, 2.91, 12.41], [-3.0, 6.04, 13.29], [-1.5, 2.01, 13.84], [-3.0, 4.03, 14.42], [0.0, 8.05, 14.43], [-1.5, 6.04, 14.98], [-3.0, 2.01, 15.54], [-1.5, 3.45, 16.44], [-1.5, 0.58, 16.44], [-3.01, 5.13, 16.42], [-3.0, 6.96, 16.42], [-3.0, 2.01, 17.33], [-1.51, 6.04, 17.69], [-0.05, 8.03, 18.53], [-3.01, 4.08, 18.53], [-1.54, 2.0, 18.93], [0.0, 2.02, 7.66], [-7.51, 3.43, 8.33], [-7.51, 0.61, 8.33], [0.0, 5.16, 8.49], [0.0, 6.93, 8.49], [-0.0, 2.02, 9.35], [1.5, 6.04, 9.75], [0.0, 0.01, 10.39], [-0.0, 4.02, 10.4], [-7.51, 2.01, 10.99], [0.0, 6.04, 11.5], [1.5, 7.48, 12.41], [1.5, 4.61, 12.41], [-0.0, 1.11, 12.41], [-0.0, 2.91, 12.41], [0.0, 6.04, 13.29], [-7.51, 2.01, 13.84], [0.0, 4.03, 14.43], [3.0, 8.06, 14.43], [1.5, 6.04, 14.99], [-0.0, 2.01, 15.55], [-7.51, 3.45, 16.45], [-7.51, 0.58, 16.44], [0.02, 5.13, 16.45], [0.02, 6.94, 16.44], [-0.0, 2.02, 17.36], [1.51, 6.04, 17.79], [-0.0, 0.0, 18.55], [-0.03, 4.05, 18.54], [-7.48, 2.01, 18.91], [-0.93, 2.77, 30.87], [-3.93, 3.78, 29.44], [-0.91, 2.78, 27.62], [-3.92, 3.78, 25.91], [-0.83, 2.8, 24.23], [-3.3, 3.02, 21.29], [0.06, 2.12, 21.3], [-6.93, 4.78, 30.87], [-0.92, 5.79, 29.44], [-6.92, 4.79, 27.62], [-0.92, 5.8, 25.91], [-6.98, 4.82, 24.27], [-2.65, 5.49, 23.17], [1.66, 4.67, 20.91], [-3.93, 0.75, 30.87], [-6.93, 1.76, 29.44], [-3.92, 0.76, 27.62], [-6.92, 1.77, 25.91], [-3.8, 0.73, 24.06], [-5.85, 1.09, 21.28], [-1.36, 5.98, 20.4], [-3.93, 6.8, 30.87], [2.08, 7.81, 29.44], [-3.92, 6.81, 27.62], [2.08, 7.81, 25.91], [-4.94, 7.64, 23.35], [1.04, 7.92, 21.2], [-4.67, 6.17, 20.41]], "largest_force_eV_per_A": 0.029}, "notes_on_the_results": {"warnings": ["The joined cell has rearranged, moving an atom of Pb in Pb by 2.9 Å, and another search could end elsewhere."]}, "run_times": ["structure search with the learned potential PET-MAD and D3 (118 atoms): 335 s on 16 vCPUs (AMD EPYC).", "r²SCAN+rVV10 relaxation of a slab in our DFT code, 7 runs (28 to 118 atoms): 39 to 175 s each on 16 vCPUs (AMD EPYC).", "r²SCAN+rVV10 single point of a slab in our DFT code, 7 runs (28 to 118 atoms): 16 to 257 s each on 16 vCPUs (AMD EPYC)."]}